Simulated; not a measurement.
{"formula": "Na2SrBe2F8", "space_group": "R-3m", "property": "orbital make-up of the electronic states", "method": {"name": "r²SCAN, with Löwdin's projections of the states", "program": "our DFT code", "known_error": "In our tests on 61 crystals, our DFT code and VASP agreed within 0.05 eV on a centre and 1 point on a share nine times in ten, but another choice of orbitals often changes a share by 10 to 60% of itself, and typically moves a centre by 0.1 eV, or by 0.3 for an early metal's d and 0.7 for a metal's p."}, "notes": ["Our DFT code projects the states on free atoms' orbitals, made orthogonal by Löwdin's method, and our own script averages over energy, so counts and shares are approximate.", "A shell's centre is the mean energy of the middle 80% of its filled states, over all its element's atoms, and its marks are the means around their 10% and 90% points. Its count includes its share of the bonds, so a formally empty shell has one too.", "What a shell has below the lowest energy that is counted, as in the 2s bands of N, O and F, is left out, so its count can be short.", "Energies are from the valence-band top, and states are counted down to −12 eV. A shell may have gaps between its marks, so its centre is a mean and needn't be a level. Weight in a distant band can pull a mark far out, and the centre too.", "The shares of the highest filled and the lowest empty state are means over any states that are degenerate with them. Those within 0.3 eV can differ, since a flatter band nearby can outweigh that state.", "The empty d shell of Sr is projected on for the shares, and not for the counts.", "The d shell of Sr is wide enough to take in part of the neighbours' states, so its weight in the filled states can be too high.", "The remaining notes are on the crystal's structure and ground state.", "The gap of a halide in r²SCAN is typically 25 to 35% too narrow, by our tests."], "caution": "Some of these results are doubtful; see the notes after them.", "structure": {"cell": {"a": 5.229, "c": 18.744}, "sites": [["Na", "6c", 0, 0, 0.2], ["Sr", "3a", 0, 0, 0], ["Be", "6c", 0, 0, 0.4083], ["F", "6c", 0, 0, 0.3247], ["F", "18h", 0.1609, 0.8391, 0.5652]], "relaxed_in": "r²SCAN", "starting_structure": "a calculated one, made by putting other elements into a structure from the Materials Project or the Crystallography Open Database and relaxing it with the learned potential PET-OMat"}, "values": {"filled_shells": {"F 2p": {"electrons_per_atom": 5.7, "centre_eV": -1.34, "lower_mark_eV": -3.0, "upper_mark_eV": -0.3}}, "shares_within_0.3_eV_of_the_valence_band_top_percent": {"F 2p": 99, "the rest": 1}, "shares_within_0.3_eV_of_the_conduction_band_bottom_percent": {"Sr 4d": 8, "F 2p": 1, "the rest": 91}, "shares_of_the_highest_filled_state_percent": {"F 2p": 100}, "shares_of_the_lowest_empty_state_percent": {"Sr 4d": 7, "the rest": 93}}, "ground_state": {"method": "r²SCAN", "program": "our DFT code", "energy_above_hull_meV_per_atom": 16, "magnetic_order": "none"}, "notes_on_the_results": {"notes": ["The rest of the states lies in shells that aren't named, such as most elements' outer s, or in no orbital, as between the atoms. At the conduction-band bottom it is so large that the named shells are a poor description. Most metals' empty p shells aren't projected on, so their neighbours' counts and shares take in part of that weight."]}, "run_times": {"this_property": ["Our DFT code, r²SCAN single point with density of states, 2 runs (13 atoms, 6×6×6 k-mesh, 13×13×13 k-mesh for the density of states): 15 to 19 s each on 16 vCPUs (Intel Xeon).", "Of these, the runs added for the analysis of the shells (methods run: r²SCAN) used 5.1 vCPU-minutes.", "Of these, the runs added for the analysis of the band edges (methods run: r²SCAN) used 4.0 vCPU-minutes.", "A calculation may also rest on runs that weren't added for it."]}}